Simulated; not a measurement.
{"material": "amorphous SiO₂/largely crystalline HfO₂ with an oxide layer of 75% Zr and 25% P", "family": "dipole layers between amorphous silica and largely crystalline hafnia", "design": {"dopant": "P", "codopant": "Zr", "share": 75}, "added_cations_1e14_per_cm2": {"P": 1.81, "Zr": 5.44}, "method": "Learned potentials made this structure. NEP89 quenched the two films, and PET-MAD relaxed them, and then, with every mass set to 25 u, melted the middle of the stack at 5000 K, held it at 3200 K for 4.5 ps, cooled it to 1400 K in 9 ps and then to 100 K, and relaxed it. r²SCAN at 500 eV (PAW, Γ point, dipole correction) then relaxed it for up to 12 steps, towards 0.12 eV/Å. Atoms tagged 0 stayed where the potentials put them, and those tagged 2 moved as one body. The undoped stacks' and crystalline oxides' values were calculated beforehand in the DFT code, with the same PAW files. A threshold shift is the vacuum step of a blank, which is the same stack with a layer of HfO₂, less this stack's. In trials with P alone, no chain of bonds joined the silica to the hafnia in 3 of 16 cells. The shift of such a cell is that of two separate faces with the oxide between them, and not of a bonded gate stack.", "check_against_measurements": "This method missed its check: for six elements, differences between mean shifts were 0.32 V off, where 0.25 was allowed and predicting no change gives 0.44. That supports a large change's direction, and not its size. The other quantities are unchecked. No measured shift was compared for P. No measured shift was compared for Zr.", "limits": "There is no silicon channel, gate metal or fixed charge, and the layer was put at the interface by hand. The potentials have no explicit long-range electrostatics. PET-MAD's energies favour large dipoles more than r²SCAN's do, so it probably exaggerates differences between layers. The slab's free faces can set its gap. The melt's height is fixed by an assumed volume for each oxide, which the added thickness mostly repeats.", "note": "This is one small glass. Its step scatters from glass to glass by 0.6 to 1.2 V, depending on the layer, so only the mean of many is a prediction. A state's shares are as the DFT code divides it among the atoms, and another division would give other shares.", "zero_of_the_shifts": "The blank only adds HfO₂ to HfO₂, which should shift nothing, yet its vacuum step lies 0.26 ± 0.05 V from that of the stack with no layer, for an unknown cause. So the zero of these shifts is unsure by about that much, and those from the blank were mostly more negative than the measured ones. This layer's mean shift is negative from the blank and positive from the stack with no layer, so the calculation doesn't show which way it moves a threshold.", "threshold_shift_of_all_cells_V": {"mean": -0.114, "standard_error": 0.075, "cells": 125, "mean_from_the_stack_with_no_layer": 0.138}, "r2SCAN": {"vacuum_step_hafnia_less_silica_eV": -2.11, "slab_gap_eV": 4.168, "highest_filled_state_shares": {"O": 0.94, "Si": 0.0, "Hf": 0.05, "Zr": 0.0, "P": 0.0}, "lowest_empty_state_shares": {"O": 0.38, "Si": 0.0, "Hf": 0.17, "Zr": 0.43, "P": 0.01}, "threshold_shift_V": 0.566, "largest_force_left_eV_per_angstrom": 0.09, "dopants": {"P": {"effective_coordination_number": 3.97, "oxygen_bond_angstrom": 1.542, "share_of_its_oxygens_on_Si": 0.12, "share_of_its_oxygens_on_Hf": 0.5}, "Zr": {"effective_coordination_number": 5.03, "oxygen_bond_angstrom": 2.074, "share_of_its_oxygens_on_Si": 0.29, "share_of_its_oxygens_on_Hf": 0.64}}, "Si_O_Si_bridges": 43, "oxygens_on_one_Si": 10, "O_O_bonds": 0}, "structure_from_the_learned_potentials": {"cell_angstrom": [10.5, 10.5, 29.0], "elements": "O Si Si Si O O O Si O O O O O O O Si O O Si Si O O Si O O Si O O Si O Si O Si O Si O O O Si O O O O O Si Si O O O Si O O O O Si O O Si O O O O O Si O Si O Si Si Si O O O O O Hf O Hf O O Hf Hf Hf Hf Hf O O O Hf O O O O Hf O Hf O O O O O O O O O O O O O Hf O Hf Hf O Hf Hf O O O O Hf Hf O O O Hf O O Hf O Hf Hf Hf O O O Hf O O O O Hf O O O Zr Zr O O O Zr O P O O O O O Zr Zr O P O Zr O O O O O", "tags": "1110101001101010110001001000111010000111111011110110101010000101001110101111211111112121212222212212122212221221222111112111222111222211221221211111111111111111111111111", "positions_angstrom": [[1.626, 1.59, 16.505], [6.491, 9.617, 10.243], [2.204, 7.869, 10.355], [6.634, 8.382, 7.282], [6.395, 2.973, 10.764], [3.826, 2.789, 8.597], [7.846, 9.867, 11.068], [9.465, 2.589, 8.05], [0.504, 2.255, 7.586], [8.566, 6.438, 13.373], [2.039, 6.746, 9.171], [0.215, 10.23, 7.543], [5.647, 0.499, 10.44], [9.564, 5.928, 5.862], [3.094, 9.223, 10.13], [0.152, 10.073, 5.908], [1.194, 5.28, 12.538], [7.003, 5.456, 11.315], [8.408, 1.641, 5.613], [4.251, 2.934, 7.057], [5.741, 6.997, 7.284], [4.002, 9.739, 12.681], [5.97, 5.375, 7.205], [7.142, 5.053, 6.141], [5.337, 3.782, 16.107], [5.689, 0.572, 5.875], [8.088, 7.968, 6.739], [10.138, 7.206, 8.173], [10.456, 1.685, 10.67], [3.126, 7.413, 11.643], [6.17, 4.524, 10.257], [8.391, 1.663, 7.248], [3.559, 3.491, 10.045], [6.766, 9.087, 8.724], [2.854, 0.858, 5.921], [1.548, 0.157, 5.249], [4.211, 0.313, 5.205], [1.18, 1.065, 9.771], [0.402, 6.727, 9.475], [8.299, 7.996, 15.53], [4.559, 4.745, 10.343], [8.981, 9.051, 13.211], [2.088, 4.069, 10.216], [4.683, 4.481, 6.758], [9.145, 7.768, 14.163], [4.059, 8.77, 11.422], [5.508, 8.689, 14.929], [9.316, 2.187, 9.608], [3.076, 2.492, 5.996], [7.21, 5.582, 12.954], [10.404, 5.367, 10.201], [6.43, 4.784, 8.641], [0.574, 7.952, 10.595], [9.149, 4.119, 7.653], [5.004, 7.14, 14.644], [2.651, 0.53, 7.531], [3.439, 7.095, 14.342], [9.586, 7.378, 6.639], [9.504, 0.503, 5.214], [8.792, 3.213, 5.214], [6.974, 1.133, 5.024], [3.87, 2.325, 11.132], [6.045, 9.573, 6.369], [5.394, 1.813, 11.382], [5.433, 1.809, 6.912], [8.686, 4.574, 6.159], [10.055, 0.499, 11.663], [8.735, 10.363, 12.334], [0.859, 4.454, 11.193], [1.196, 0.878, 8.165], [8.146, 1.019, 13.322], [10.424, 8.464, 5.742], [0.596, 9.889, 17.836], [4.99, 10.414, 20.35], [1.349, 2.641, 20.227], [8.276, 6.521, 18.642], [10.154, 1.238, 22.16], [3.203, 4.1, 19.841], [4.876, 7.947, 20.183], [8.235, 5.128, 20.078], [4.402, 0.032, 14.406], [10.048, 3.763, 19.816], [10.326, 9.062, 19.709], [4.904, 1.209, 18.885], [6.654, 5.017, 23.549], [8.332, 7.814, 20.278], [4.905, 8.969, 23.913], [4.886, 5.062, 20.112], [4.905, 7.601, 22.443], [8.443, 2.577, 20.262], [3.149, 3.766, 21.963], [6.653, 6.484, 22.154], [10.157, 3.766, 21.966], [10.153, 5.015, 23.552], [3.151, 1.237, 22.158], [8.222, 1.271, 18.244], [4.901, 3.719, 23.914], [1.406, 8.965, 23.915], [1.516, 3.999, 17.285], [10.152, 6.485, 22.159], [10.102, 2.251, 18.249], [1.406, 3.718, 23.926], [1.403, 0.908, 23.976], [8.403, 0.912, 23.974], [3.074, 9.754, 15.666], [8.4, 6.163, 23.973], [6.66, 3.764, 21.966], [4.904, 0.91, 23.968], [3.31, 2.511, 18.395], [4.904, 2.351, 22.442], [6.661, 9.014, 21.96], [1.529, 1.198, 18.641], [1.403, 7.6, 22.44], [1.402, 6.162, 23.973], [8.404, 7.602, 22.441], [0.942, 5.957, 17.742], [8.496, 0.107, 16.671], [0.278, 7.782, 14.543], [6.547, 2.462, 18.463], [1.322, 10.441, 20.178], [10.154, 10.262, 23.546], [3.2, 9.131, 19.966], [3.264, 10.477, 18.432], [2.772, 4.585, 14.949], [3.155, 6.486, 22.158], [6.656, 10.265, 23.545], [10.156, 9.014, 21.959], [8.598, 10.287, 19.563], [6.532, 3.968, 19.898], [0.166, 5.39, 15.691], [1.403, 2.353, 22.45], [8.406, 2.355, 22.447], [3.153, 10.262, 23.545], [8.409, 3.72, 23.924], [10.059, 7.414, 18.361], [9.606, 4.866, 18.022], [3.152, 5.014, 23.55], [6.657, 1.236, 22.155], [4.869, 2.586, 20.384], [4.905, 6.162, 23.976], [8.407, 8.968, 23.916], [6.608, 9.102, 19.815], [3.153, 9.014, 21.958], [7.001, 8.006, 18.049], [0.548, 2.654, 14.602], [10.138, 3.543, 16.29], [1.667, 6.093, 14.279], [5.514, 1.587, 13.013], [1.451, 5.173, 19.584], [5.992, 0.718, 15.48], [1.304, 9.092, 16.064], [5.924, 6.423, 13.532], [1.434, 1.452, 14.937], [8.332, 2.764, 16.036], [5.396, 6.354, 16.086], [0.811, 0.133, 14.583], [6.552, 5.183, 17.931], [0.239, 3.005, 11.567], [7.042, 9.354, 16.366], [3.155, 3.348, 16.309], [1.934, 7.31, 16.731], [5.352, 5.08, 16.951], [1.545, 7.917, 20.229], [7.105, 2.248, 14.42], [5.574, 8.467, 10.958], [7.252, 4.093, 13.609], [3.973, 4.982, 17.662], [2.928, 1.698, 14.515], [6.353, 10.42, 18.177]]}, "structure_after_r2SCAN": {"cell_angstrom": [10.5, 10.5, 29.0], "elements": "O Si Si Si O O O Si O O O O O O O Si O O Si Si O O Si O O Si O O Si O Si O Si O Si O O O Si O O O O O Si Si O O O Si O O O O Si O O Si O O O O O Si O Si O Si Si Si O O O O O Hf O Hf O O Hf Hf Hf Hf Hf O O O Hf O O O O Hf O Hf O O O O O O O O O O O O O Hf O Hf Hf O Hf Hf O O O O Hf Hf O O O Hf O O Hf O Hf Hf Hf O O O Hf O O O O Hf O O O Zr Zr O O O Zr O P O O O O O Zr Zr O P O Zr O O O O O", "tags": "1110101001101010110001001000111010000111111011110110101010000101001110101111211111112121212222212212122212221221222111112111222111222211221221211111111111111111111111111", "positions_angstrom": [[1.736, 1.318, 16.158], [6.536, 9.548, 10.239], [2.327, 7.697, 10.189], [6.634, 8.382, 7.282], [6.416, 2.842, 10.661], [3.826, 2.789, 8.597], [7.897, 9.832, 11.025], [9.465, 2.589, 8.05], [0.504, 2.255, 7.586], [8.831, 6.218, 13.093], [2.067, 6.586, 9.019], [0.215, 10.23, 7.543], [5.629, 0.381, 10.407], [9.564, 5.928, 5.862], [3.246, 9.025, 9.931], [0.152, 10.073, 5.908], [1.249, 5.228, 12.398], [7.204, 5.263, 11.166], [8.408, 1.641, 5.613], [4.251, 2.934, 7.057], [5.741, 6.997, 7.284], [4.014, 9.6, 12.498], [5.97, 5.375, 7.205], [7.142, 5.053, 6.141], [5.593, 3.54, 15.687], [5.689, 0.572, 5.875], [8.088, 7.968, 6.739], [10.138, 7.206, 8.173], [10.465, 1.638, 10.646], [3.25, 7.228, 11.467], [6.213, 4.411, 10.208], [8.391, 1.663, 7.248], [3.59, 3.438, 10.058], [6.766, 9.087, 8.724], [2.854, 0.858, 5.921], [1.548, 0.157, 5.249], [4.211, 0.313, 5.205], [1.209, 1.044, 9.767], [0.445, 6.638, 9.401], [8.494, 7.631, 15.3], [4.615, 4.659, 10.407], [9.087, 8.864, 13.07], [2.111, 3.993, 10.171], [4.683, 4.481, 6.758], [9.345, 7.528, 13.925], [4.148, 8.603, 11.271], [5.735, 8.496, 14.641], [9.317, 2.137, 9.596], [3.076, 2.492, 5.996], [7.459, 5.374, 12.775], [10.41, 5.287, 10.107], [6.43, 4.784, 8.641], [0.72, 7.836, 10.519], [9.149, 4.119, 7.653], [5.237, 6.942, 14.387], [2.651, 0.53, 7.531], [3.685, 6.912, 14.084], [9.586, 7.378, 6.639], [9.504, 0.503, 5.214], [8.792, 3.213, 5.214], [6.974, 1.133, 5.024], [3.891, 2.247, 11.123], [6.045, 9.573, 6.369], [5.412, 1.714, 11.308], [5.433, 1.809, 6.912], [8.686, 4.574, 6.159], [10.114, 0.433, 11.632], [8.825, 10.231, 12.283], [0.86, 4.384, 11.096], [1.196, 0.878, 8.165], [8.215, 0.808, 13.327], [10.424, 8.464, 5.742], [0.789, 9.589, 17.487], [5.209, 10.048, 19.948], [1.607, 2.275, 19.855], [8.504, 6.188, 18.258], [10.385, 0.843, 21.759], [3.435, 3.721, 19.451], [5.115, 7.572, 19.796], [8.46, 4.775, 19.692], [4.592, -0.166, 14.193], [10.295, 3.433, 19.445], [10.543, 8.735, 19.329], [5.132, 0.849, 18.475], [6.885, 4.622, 23.148], [8.559, 7.448, 19.898], [5.136, 8.574, 23.512], [5.11, 4.688, 19.745], [5.136, 7.206, 22.042], [8.673, 2.219, 19.866], [3.381, 3.371, 21.562], [6.885, 6.09, 21.753], [10.388, 3.371, 21.565], [10.384, 4.62, 23.151], [3.383, 0.842, 21.757], [8.466, 0.992, 17.864], [5.132, 3.324, 23.513], [1.638, 8.57, 23.514], [1.772, 3.715, 16.932], [10.384, 6.09, 21.758], [10.362, 1.951, 17.902], [1.637, 3.324, 23.525], [1.634, 0.513, 23.574], [8.635, 0.517, 23.573], [3.269, 9.531, 15.42], [8.631, 5.768, 23.572], [6.892, 3.369, 21.565], [5.136, 0.515, 23.566], [3.542, 2.153, 17.982], [5.135, 1.956, 22.041], [6.892, 8.619, 21.559], [1.768, 0.852, 18.283], [1.634, 7.205, 22.039], [1.634, 5.767, 23.572], [8.636, 7.207, 22.04], [1.177, 5.678, 17.422], [8.743, -0.197, 16.299], [0.464, 7.571, 14.279], [6.761, 2.132, 18.082], [1.559, 10.08, 19.813], [10.385, 9.867, 23.145], [3.441, 8.75, 19.565], [3.481, 10.121, 18.06], [2.994, 4.334, 14.606], [3.387, 6.091, 21.757], [6.887, 9.87, 23.144], [10.387, 8.62, 21.558], [8.858, 9.946, 19.175], [6.762, 3.62, 19.512], [0.403, 5.132, 15.432], [1.634, 1.958, 22.048], [8.637, 1.96, 22.046], [3.384, 9.867, 23.144], [8.64, 3.325, 23.523], [10.27, 7.11, 17.972], [9.869, 4.555, 17.687], [3.384, 4.619, 23.149], [6.888, 0.841, 21.754], [5.083, 2.209, 19.983], [5.137, 5.767, 23.575], [8.638, 8.574, 23.515], [6.845, 8.751, 19.44], [3.384, 8.619, 21.557], [7.215, 7.673, 17.696], [0.709, 2.361, 14.243], [10.395, 3.244, 15.979], [1.907, 5.927, 14.087], [5.62, 1.459, 12.921], [1.67, 4.8, 19.242], [6.093, 0.544, 15.382], [1.501, 8.838, 15.736], [6.182, 6.229, 13.316], [1.596, 1.172, 14.592], [8.547, 2.483, 15.905], [5.592, 6.128, 15.818], [1.022, -0.162, 14.224], [6.785, 4.856, 17.559], [0.224, 2.966, 11.529], [7.275, 9.072, 16.062], [3.367, 3.053, 15.916], [2.15, 7.015, 16.352], [5.58, 4.802, 16.594], [1.786, 7.539, 19.798], [7.193, 2.115, 14.354], [5.702, 8.338, 10.95], [7.509, 3.914, 13.48], [4.21, 4.639, 17.299], [3.097, 1.454, 14.219], [6.636, 10.091, 17.847]]}, "run_times": ["melt and quench of 2 cells with the learned potential PET-MAD, 64 runs (169 atoms): 2,249 to 5,240 s each on 4 vCPUs (AMD EPYC, Intel Xeon).", "r²SCAN relaxation, 126 runs (169 atoms): 118 to 813 s each on 16 vCPUs (AMD EPYC, Intel Xeon).", "HSE06 single point, 3 runs (169 atoms): 500 to 731 s each on 16 vCPUs (AMD EPYC)."]}